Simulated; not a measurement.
{"formula": "Hf2AuC", "space_group": "P6_3/mmc", "property": "electric field gradients and quadrupole couplings", "method": {"name": "r²SCAN", "program": "dft", "known_error": "These runs use's own PAW data, which differ from the ground state's."}, "notes": ["The gradients are for atoms at rest. Vzz is the tensor's principal value of largest size. A coupling is the size of eQVzz/h, for the isotope's tabulated quadrupole moment Q (Stone, IAEA, INDC(NDS)-0833, 2021).", "Spin–orbit coupling is left out, which can move the gradients at and beside Hf and Au. In our tests it moved some heavy elements' by next to nothing, and Bi's in Bi₂Se₃ by over half."], "caution": "Some of these results are doubtful; see the notes after them.", "values": {"sites": {"Hf": {"Vzz_1e21_V_per_m2": 3.25, "asymmetry": 0.0, "isotope": "177Hf", "quadrupole_coupling_size_MHz": 265, "highest_NQR_line_MHz": 56.8}, "Au": {"Vzz_1e21_V_per_m2": -43.1, "asymmetry": 0.0, "Vzz_axis": "along c", "isotope": "197Au", "quadrupole_coupling_size_MHz": 570, "highest_NQR_line_MHz": 285}, "C": {"Vzz_1e21_V_per_m2": 0.05, "asymmetry": 0.0}}}, "structure": {"cell": {"a": 3.281, "c": 14.05}, "sites": [["Hf", "4f", "1/3", "2/3", 0.5912], ["Au", "2c", "1/3", "2/3", 0.25], ["C", "2a", 0, 0, 0]], "relaxed_in": "r²SCAN", "starting_structure": "a calculated one, made by putting other elements into a structure from the Materials Project or the Crystallography Open Database and relaxing it with the learned potential PET-OMat"}, "ground_state": {"method": "r²SCAN", "program": "dft", "energy_above_hull_meV_per_atom": 66, "magnetic_order": "none"}, "notes_on_the_results": {"notes": ["By Löwdin's projections in the DFT code, Au's d orbitals hold 9.56 electrons, and dxy + dx²−y² − (dxz + dyz)/2 − dz² is +0.09, with z along the axis of Vzz. These counts move charge from anions to cations, so they compare only between sites with like neighbours, and to about 0.03 electron. A positive imbalance makes Vzz more positive, but uneven p orbitals, which aren't counted, often outweigh it.", "The gradient at Au is less sure than the known error says. Those of linear gold(I) were 11 to 38% too small, and those of square-planar gold(III) up to 1.9 mm/s off, most of all where the measured one is near zero.", "At Hf and C, a coarser mesh of k-points may change the gradient by up to a quarter, or by 0.04 × 10²¹ V/m² where it is small.", "The remaining notes are on the crystal's structure and ground state.", "Another structure of this formula, one from OQMD in space group Cmcm, lies 61 meV per atom below the crystal."]}, "run_times": {"this_property": ["r²SCAN single point with electric field gradients (8 atoms, 3,750 k-points): 97 s on 4 vCPUs (Intel Xeon).", "r²SCAN single point with electric field gradients on a coarser k-mesh as a check (8 atoms, 1,805 k-points): 46 s on 4 vCPUs (Intel Xeon).", "r²SCAN single point (8 atoms, 900 k-points): 40 s on 4 vCPUs (Intel Xeon).", "Together these used 12 vCPU-minutes."]}}